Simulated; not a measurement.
{"formula": "FeNb4S8", "space_group": "P6_3/mmc", "property": "altermagnetism and spin splitting", "method": {"name": "r²SCAN", "program": "dft", "known_error": "Its classing of a given order agreed with a second analysis for all 137 antiferromagnets in our tests, so it is as sure as the calculated order and structure."}, "notes": ["The remaining notes are on the crystal's structure and ground state.", "Without a U, r²SCAN can turn an insulating sulfide or selenide with moments into a metal, as r²SCAN did GaV₄S₈ in our tests, though most such metals had no gap in HSE06 either.", "r²SCAN can give a metal moments that are too large, or that the real one lacks, and can choose the wrong order."], "caution": "Some of these results are doubtful; see the notes after them.", "values": {"is_altermagnet": false, "largest_spin_moment_within_a_sphere_μB": 3.5, "best_other_order_less_best_altermagnet_meV_per_magnetic_atom": -2.7}, "structure": {"cell": {"a": 6.707, "c": 12.121}, "sites": [["Fe", "2a", 0, 0, 0], ["Nb", "2b", 0, 0, 0.25], ["Nb", "6h", 0.4946, 0.9892, 0.25], ["S", "4f", "1/3", "2/3", 0.1196], ["S", "12k", 0.1676, 0.3352, 0.6221]], "relaxed_in": "r²SCAN", "starting_structure": "a calculated one from the Materials Project"}, "ground_state": {"method": "r²SCAN", "program": "dft", "energy_above_hull_meV_per_atom": 0, "magnetic_order": "antiferromagnetic"}, "notes_on_the_results": {"notes": ["In the calculated order, spins are opposed in all of the Fe–Fe pairs at 6.06 Å and in 2/3 at 6.71 Å. The real crystal's pattern can be another.", "It isn't an altermagnet, since a translation takes one spin's atoms to the other's, which makes the two spins' bands the same at every k-point. Of the orders that were searched, the best altermagnet lies within 4 meV per Fe of it, which is too close to rank. That compares the best order of each sort on the structure and k-points of the search's rougher runs, and so leaves out what each gains by relaxing.", "The remaining notes are on the crystal's structure and ground state.", "Learned potentials relaxed some other structures of this formula and put them higher, and DFT didn't calculate them, so one may still be lower."]}}